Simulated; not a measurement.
{"formula": "SrCaRh2Zn", "space_group": "Imm2", "property": "optical response and colour of a metal", "method": {"name": "r²SCAN", "program": "dft", "known_error": "In our tests on 21 metals, its reflectance near 633 nm missed the measured one by 4 percentage points in the median, but by 19 to 28 in copper, TiN and AuAl₂, and in an earlier test by 38 in VN."}, "notes": ["The spectrum is that of independent particles, without local fields or spin–orbit coupling. The free electrons' damping isn't calculated, but taken as 0.1 eV. The transitions between bands are smeared by 0.1 eV, and their lifetimes, which would smooth peaks and dips, are left out.", "A reflectance is a flat surface's at normal incidence, and the colour is that of its mirror reflection in daylight. They and ε are means over polarisations. The film is free-standing and has that mean ε, and the sunlight is AM1.5G. The sphere is far smaller than the wavelength, and a value for a range is a mean over photon energy. The dip is the lowest clear local minimum from 390 to 750 nm, and its place is only rough.", "The lowest plasmon is taken as the first energy at which ε₁ rises through zero with an ε₂ under 2, or under 5 if that zero is sharp. The strongest peak of energy loss can lie far higher. Over 8 eV ε₁ often grazes zero, so the plasmon can be many eV wide, and another zero could have counted. Its energy hasn't been tested against measurement."], "structure": {"cell": {"a": 4.12, "b": 5.752, "c": 8.957}, "sites": [["Sr", "2a", 0, 0, 0], ["Ca", "2a", 0, 0, 0.4027], ["Rh", "4d", 0, 0.2611, 0.7039], ["Zn", "2b", 0, 0.5, 0.1989]], "relaxed_in": "r²SCAN", "starting_structure": "a calculated one from the Open Quantum Materials Database"}, "values": {"unscreened_plasma_energy_of_free_electrons_eV": 3.64, "least_unscreened_plasma_energy_over_polarisations_eV": 2.87, "polarisation_of_plasmon_and_onset": "along b", "lowest_plasmon_eV": 8.92, "interband_onset_eV": null, "reflectance_percent": {"450 nm": 43, "550 nm": 48, "633 nm": 49, "650 nm": 49}, "permittivity_at_633_nm": {"ε1": -0.15, "ε2": 13}, "dip_in_reflectance": {"wavelength_nm": 460, "reflectance_percent": 42}, "interband_ε2": {"0.5 eV": 45, "0.75 eV": 26, "1 eV": 18, "1.25 eV": 23, "1.5 eV": 16, "2 eV": 13, "3 eV": 11, "5 eV": 3.6}, "plasmonic_quality_−ε1/ε2_at_633_nm": 0.01, "colour_CIELAB": {"L*": 75, "a*": 0, "b*": 5, "C*": 5}, "sunlight_absorbed_by_an_opaque_piece_percent": 47, "daylight_through_a_10_nm_film_percent": 34, "width_of_hyperbolic_range_eV": 0.0, "absorption_of_a_small_sphere_in_water_um2_per_um3": {"400 to 700 nm": 19, "700 to 1350 nm": 6.7}, "mean_interband_ε2_from_800_to_2500_nm": 24}, "ground_state": {"method": "r²SCAN", "program": "dft", "energy_above_hull_meV_per_atom": 30, "magnetic_order": "none"}, "notes_on_the_results": {"notes": ["The free electrons' plasma energy is 3.64 eV (3.8 along a, 4.2 along b and 2.9 along c). The plasmon is given for light polarised along b, where the crystal conducts best. That polarisation's ε₁ first rises through zero at 1.81 eV, but with an ε₂ of 10 that is too damped to count as a plasmon. The lowest zero that is sharp, or has little loss, is the plasmon at 8.92 eV. By axis, the lowest plasmons are: 6.74 eV (a zero at 1.02 eV is too damped) along a, none under 8 eV (a zero at 1.81 eV is too damped) along b and none under 8 eV (a zero at 0.73 eV is too damped) along c.", "Up to 8 eV, the mean ε₂ of the transitions between bands has a local peak of 3.2 at 7.4 eV. For light polarised along b, the ε₂ of the transitions between bands is already over 1 at 0.3 eV, the lowest energy that is looked at, so no onset is given. A clear window, in which it stays under 1 just above the plasmon, is looked for only where the plasmon lies under 5 eV.", "At 633 nm, by axis, ε is −8.5 + 15i along a, 2.3 + 11i along b and 5.8 + 14i along c. Depending on the polarisation, it reflects 63% along a, 40% along b and 43% along c, a contrast of 22 points by the unrounded values.", "Between 0.5 and 5 eV, a small sphere of it in water absorbs with its most prominent peak at 4.87 eV, where its cross-section for each volume is 124 μm² per μm³ and ε is −2.2 + 3.2i. The sphere's plasmon needs ε₁ near −3.5 and a small ε₂.", "From 0.73 eV to 3.80 eV, ε₁ is negative for one polarisation and positive for another, and that is the widest of several such stretches. But to count as hyperbolic it has to be larger in size than ε₂ in both, and no such range is 0.05 eV wide. Within that stretch it comes nearest at 1.19 eV, where ε is 9.0 + 41i along a, −13 + 15i along b and 8.4 + 9.8i along c."]}, "run_times": {"this_property": ["r²SCAN single point with independent-particle optics (5 atoms, 576 k-points, 288-point k-mesh for the optics, 85 bands, k·p interpolation between the k-points): 74 s on 4 vCPUs (AMD EPYC)."]}}